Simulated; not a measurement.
{"material": "amorphous Sn₅₁In₄₉ oxide", "nominal_atomic_percent": {"In": 17.79, "O": 63.7, "Sn": 18.51}, "how_its_cells_were_made": "The learned potential PET-MAD-S 1.6 cooled 6 melts of about 101 atoms (starting temperature 3600 to 3900 K) at 79 to 250 K/ps, with its pressure corrected to DFT's, to 45% of their starting temperature, and then to 300 K in a few ps. VASP, in r²SCAN+rVV10 without spin, then relaxed each glass's atoms and volume at 0 K. Springs kept the hot anions from pairing. So fast a quench leaves more disorder than a real glass has, and the composition may really crystallise or unmix.", "cell": "Number 4 of 6. One cell's values scatter about the glass's.", "atoms_in_the_cell": {"In": 18, "O": 65, "Sn": 19}, "structure": {"method": "A learned potential's quench, last relaxed in r²SCAN+rVV10 by our DFT code.", "cubic_cell_side_angstrom": 11.032, "positions_angstrom": {"In": [[6.56, 0.15, 6.3], [7.32, 4.35, 6.15], [3.15, 9.68, 7.2], [7.19, 4.7, 0.79], [7.15, 2.05, 9.09], [6.16, 9.19, 8.83], [0.56, 9.73, 9.96], [9.22, 10.05, 8.05], [0.97, 7.11, 7.33], [2.73, 7.96, 4.31], [6.08, 8.13, 1.6], [3.13, 0.65, 4.14], [0.07, 9.98, 5.73], [8.78, 7.43, 5.64], [10.8, 8.21, 2.59], [2.11, 4.14, 8.62], [1.26, 1.34, 7.47], [5.65, 0.53, 1.15]], "O": [[2.81, 2.45, 10.61], [6.49, 3.24, 4.38], [7.43, 6.84, 0.58], [6.44, 4.07, 10.0], [2.37, 5.89, 0.42], [3.19, 2.33, 7.91], [0.44, 2.86, 8.75], [1.93, 5.23, 6.72], [0.52, 3.97, 0.54], [3.01, 9.83, 3.27], [4.3, 1.46, 2.6], [10.43, 6.32, 1.69], [9.9, 1.99, 3.9], [8.65, 3.03, 7.22], [4.05, 8.45, 5.77], [10.35, 10.12, 3.71], [4.53, 10.51, 8.47], [9.12, 9.4, 6.07], [6.4, 9.1, 6.64], [9.63, 4.91, 10.16], [8.55, 2.2, 10.54], [3.58, 3.13, 4.77], [4.14, 7.69, 0.84], [1.86, 7.63, 2.4], [1.51, 1.41, 2.87], [7.58, 0.62, 4.52], [4.59, 0.73, 5.67], [7.42, 11.02, 8.28], [0.94, 2.82, 5.9], [5.4, 5.08, 2.03], [6.26, 10.09, 2.44], [10.36, 0.75, 6.79], [6.99, 6.34, 5.48], [6.67, 9.45, 10.91], [3.72, 10.7, 0.44], [1.13, 5.95, 9.2], [4.91, 7.52, 3.3], [0.65, 9.93, 1.34], [8.64, 4.06, 2.21], [9.99, 6.51, 7.15], [9.61, 10.23, 10.16], [10.2, 7.5, 10.29], [5.22, 7.29, 9.24], [8.96, 8.92, 1.81], [10.07, 6.92, 4.12], [3.76, 5.16, 9.31], [8.73, 0.67, 2.05], [0.21, 1.51, 0.58], [0.17, 9.22, 7.92], [6.54, 2.51, 1.78], [1.93, 0.05, 9.0], [3.14, 3.92, 2.21], [9.18, 4.33, 4.98], [7.51, 8.43, 4.07], [1.98, 8.47, 10.68], [7.48, 5.6, 7.98], [5.24, 4.5, 6.9], [2.72, 7.9, 8.15], [1.98, 10.97, 5.95], [3.06, 5.85, 4.08], [5.53, 1.33, 10.27], [6.27, 2.08, 7.22], [8.13, 8.19, 8.9], [0.72, 4.31, 3.42], [1.1, 8.18, 5.51]], "Sn": [[3.66, 0.83, 9.76], [4.55, 2.62, 6.47], [9.98, 5.12, 3.28], [9.98, 2.58, 5.84], [1.89, 2.66, 1.3], [8.13, 10.13, 3.28], [10.31, 2.9, 10.36], [5.83, 7.91, 5.08], [8.0, 2.3, 3.21], [8.54, 8.64, 10.92], [1.96, 4.37, 4.94], [0.33, 5.92, 0.02], [4.97, 3.29, 2.97], [3.51, 6.02, 2.09], [2.66, 9.28, 1.38], [5.64, 5.37, 8.71], [3.23, 7.06, 9.91], [10.77, 0.55, 2.3], [9.07, 6.35, 8.88]]}}, "density": {"method": "The volume that VASP's r²SCAN+rVV10 gave after the learned potential's quench.", "known_error": "It was 4% from the measured density (root mean square) in 45 oxide glasses and dense films.", "g_per_cm3": 6.63}, "thermal_conductivity": {"method": "Calculated by the harmonic theory of Allen and Feldman, in r²SCAN+rVV10 without spin, by our plane-wave PAW DFT code. That relaxed the cell's atoms again at its volume, to 0.003 eV/Å, and found its force constants by perturbation theory, at 500 eV and Γ. They were interpolated to 4×4×4 wavevectors, with the long-ranged forces of the Born charges. A mode's diffusivity sums its couplings to the others by the heat flux, and we gave that sum's delta function a Gaussian's standard deviation of 1 meV, which is four spacings of the lower half of the modes. The modes have Bose–Einstein statistics, and the structure is frozen at every temperature. Anharmonicity, the long free paths of sound waves, any electrons' heat and a film's interfaces are left out.", "known_error": "It usually reads low, and it failed its check on films. For about 55 bulk oxide glasses at room temperature, it gave a median 0.8 of the measured value, and 0.65 to 1.1 for eight in ten. About a quarter of those were measured as diffusivities, which we multiplied by our own heat capacities. For 19 oxide and nitride films the median was 0.8 too, but that range was 0.5 to 1.6, and it predicted the changes between one laboratory's films no better than assuming none. In–Zn and In–Ga–Zn oxides read 0.45 to 0.75, and no oxide of Hf or Zr could be checked. Other temperatures are nearly unchecked, and the cold values can be much lower still, as Si₃N₄'s was at 100 K.", "at_300_k_w_per_m_k": 0.785, "along_x_y_and_z_at_300_k_w_per_m_k": [0.838, 0.763, 0.755], "by_temperature_w_per_m_k": {"100 K": 0.442, "150 K": 0.579, "200 K": 0.673, "250 K": 0.739, "300 K": 0.785, "400 K": 0.842, "500 K": 0.872, "600 K": 0.891}}, "dielectric_response": {"method": "Perturbation theory in r²SCAN+rVV10 by our DFT code, on a shifted 2×2×2 mesh, with the ions' part from the harmonic modes at Γ. One soft mode can dominate that part in a cell.", "known_error": "These weren't themselves checked against measurements. In 356 oxide cells both constants were a median 2% above those of a method in VASP, whose static constant erred by about 25% against measured oxides. That one was 1.6 to 1.8 times too high for five of nine films with much La or Zr, and only 0.4 to 0.6 of the four highest measured constants, those of Nb₂O₅, SrTa₂O₆, LaLuO₃ and a bismuth borate.", "electronic_dielectric_constant": 4.33, "static_dielectric_constant": 15.0, "mean_born_charges_e": {"In": 3.35, "O": -2.1, "Sn": 4.01}}, "notes_on_the_results": {"remarks": ["1 of the 6 melts showed Bragg peaks at first, and ended amorphous only when cooled again, faster."]}, "run_times": ["r²SCAN+rVV10 relaxation, perturbation theory with a field and Allen–Feldman sums in our DFT code (102 atoms): 755 s on 16 vCPUs (AMD EPYC)."]}